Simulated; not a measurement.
{"title": "Diffusion of Si through Mo, by vacancies", "series": ["Guests in Mo, on the host's site", "Si in elemental metals, on the host's site"], "method": "Plane-wave PAW DFT in our DFT code, in a neutral periodic cell of the ideal crystal, of fixed size, at 0 K, with no zero-point energy or spin–orbit coupling. The learned potential PET-OMat-S 1.0 proposed starting structures, and gives none of the values. r²SCAN relaxed them with quicker settings: a 2×2×2 k-mesh, a smearing of 0.2 eV, coarser grids, larger cores for a host's late metals, and plane waves that fade out around 390 eV. r²SCAN's energies are single points at those structures, on a 5×5×5 mesh (interpolated from a coarser one) with that cutoff at 450 eV and a search for lower electronic and magnetic states, and are extrapolated from a smearing of 0.1 eV to none. PBEsol, RPBE and optB86b-vdW gave single points on the coarse mesh, with spin only where r²SCAN has moments and with those structures stretched to each one's own lattice, and take r²SCAN's correction for the mesh.", "search": "The potential found 3 forms and tried 17 paths between them. r²SCAN then made 4 relaxations, screened the saddles that could matter by single points, and made 3 climbing-image elastic bands, from bent starts. No saddle's vibrations were calculated. The search allows one vacancy, within 5.0 Å of the guest, and at most one host atom on a wrong site, so it leaves out clusters of vacancies. This is diffusion through the perfect lattice, while in a real film grain boundaries are often much faster.", "definitions": "The migration barrier is the highest saddle of the lowest path found on which the guest can travel without end, over the defect's lowest form. The pair has to travel as a whole, so the vacancy must also get round the guest, or leave it and come back. A binding energy is positive where the two attract. The activation energies are the highest saddle over the lone guest on its site, with and without the cost of making the vacancy, and hold at low temperature while few guests are paired. But where a vacancy costs less than the binding energy, most guests on these sites are paired in equilibrium, so the one with equilibrium vacancies counts from the pair, and equals the migration barrier. Clusters aren't allowed for. A guest that prefers another sort of site has to pay that difference too. A removed host atom joins the host. A relaxation volume is by how much the defect would swell a free crystal, and directions are on the conventional cell's three axes.", "known_errors": "Against measurements, the main method's activation energies were 7% off on average (0.23 eV, and at worst 32% too low, for Pt in Pt) for self-diffusion in 9 metals, and 6% off on average (0.22 eV, and at worst 17% too high, for Al in Zr) for 14 solutes in Ni, W, Ti and Zr. Differences between guests in one host were off by 0.28 eV, which is 74% of their mean size, and 10 of the 11 over 0.3 eV had the right sign. That misses our mark for the differences. The barrier wasn't checked apart from the other terms. In tests, a final mesh 1.6 times as dense moved 9 barriers by 0.01 eV on average (0.4% of their size, and 0.03 eV at most), and 21 vacancies' formation energies by 0.03 eV on average (1.4% of their size, and 0.13 eV at most). Cells of twice the size moved 14 barriers by 0.09 eV on average (3.0% of their size, and 0.39 eV at most), and 12 vacancies' formation energies by 0.07 eV on average (2.3% of their size, and 0.29 eV at most). VASP in our DFT code's place moved 7 barriers by 0.01 eV on average (0.3% of their size, and 0.02 eV at most), and 4 vacancies' formation energies by 0.01 eV on average (0.3% of their size, and 0.02 eV at most). The search can miss a lower path or form. Of 53 routes that a test searched again, twice as hard and with other potentials, 4 ended with a saddle or a resting form over 0.1 eV lower, and 2 with one that much higher, by up to 23% of the barrier. Binding energies are less sure in proportion. The denser mesh moved 7 of them by 0.03 eV on average (9% of their size, and 0.06 eV at most), and the larger cells moved 10 by 0.04 eV (10%, and 0.14 eV at most).", "host": {"name": "Mo", "structure": "body-centred cubic", "space_group": "Im-3m (229)", "r²SCAN lattice constants, Å": [3.151, 3.151, 3.151], "r²SCAN bulk modulus, GPa": 273, "supercell": "108 sites, at least 13.37 Å from their images"}, "values": {"migration barrier, eV": {"r²SCAN": 1.37, "PBEsol": 1.22, "RPBE": 1.19, "optB86b-vdW": 1.19}, "vacancy's formation energy, eV": {"r²SCAN": 3.11, "PBEsol": 2.98, "RPBE": 2.79, "optB86b-vdW": 2.9}, "activation energy with equilibrium vacancies, eV": {"r²SCAN": 4.32, "PBEsol": 4.14, "RPBE": 3.86, "optB86b-vdW": 4.0}, "binding energy of the lowest pair, eV": {"r²SCAN": 0.16, "PBEsol": 0.07, "RPBE": 0.12, "optB86b-vdW": 0.09}, "activation energy at a fixed concentration of vacancies, eV": {"r²SCAN": 1.21, "PBEsol": 1.16, "RPBE": 1.07, "optB86b-vdW": 1.1}, "r²SCAN binding energy of a pair 4.46 Å apart, partly with the quicker settings, eV": -0.04, "the path's highest hop that moves the guest": {"in which": "the guest moves 2.51 Å", "its top over the lowest pair, eV": {"r²SCAN": 0.58, "PBEsol": 0.52, "RPBE": 0.44, "optB86b-vdW": 0.47}}, "directions": "That barrier is for travel in all three dimensions.", "agreement": "r²SCAN, PBEsol, RPBE and optB86b-vdW put the migration barrier from 1.19 to 1.37 eV, a spread of 13% of r²SCAN's value."}, "rates": {"about": "Each is log₁₀ of a rate in s⁻¹, as ν exp(−E/kT) with that functional's energy. ν is 3.1 THz, the frequency in a sine-shaped well of the limiting hop's r²SCAN height, length and mass. That leaves out the entropy and the number of equivalent hops, which can add two or more decades, and an error of 0.1 eV is 0.75 decades at 400 °C.", "one pair's passages over the highest saddle": {"100 °C": {"r²SCAN": -6.0, "PBEsol": -4.0, "RPBE": -3.6, "optB86b-vdW": -3.5}, "400 °C": {"r²SCAN": 2.2, "PBEsol": 3.3, "RPBE": 3.6, "optB86b-vdW": 3.6}, "800 °C": {"r²SCAN": 6.1, "PBEsol": 6.7, "RPBE": 6.9, "optB86b-vdW": 6.9}}, "one guest atom's, with equilibrium vacancies": {"100 °C": {"r²SCAN": -45.9, "PBEsol": -43.4, "RPBE": -39.7, "optB86b-vdW": -41.5}, "400 °C": {"r²SCAN": -19.9, "PBEsol": -18.5, "RPBE": -16.4, "optB86b-vdW": -17.4}, "800 °C": {"r²SCAN": -7.8, "PBEsol": -7.0, "RPBE": -5.7, "optB86b-vdW": -6.3}}}, "the lowest form, in r²SCAN": {"form": "The guest is on a site of Mo, 0.11 Å from its centre. Empty site: Mo (2.6 Å from the guest).", "guest's nearest atoms' distances, Å": {"Mo": [2.7, 2.7, 2.71, 2.76, 2.76, 2.76, 2.82, 3.03, 3.03, 3.03, 3.17, 3.17, 3.18]}, "guest's Bader charge, e": -0.55, "guest's Bader volume, Å³": 17.0, "guest's moment, μB": 0.0, "relaxation volume, Å³": -9.2, "atoms around the guest (x y z from it, Å)": "Mo -1.63 -1.52 1.52; Mo 1.52 -1.52 -1.63; Mo 1.53 1.63 1.53; Mo -1.63 1.63 1.51; Mo 1.51 1.63 -1.63; Mo -1.63 -1.51 -1.63; Mo -1.63 1.63 -1.63; Mo -0.04 0.04 3.02; Mo 3.02 0.04 -0.04; Mo -0.05 -3.03 -0.05; Mo -3.17 0.07 -0.06; Mo -0.06 0.07 -3.17; Mo -0.07 3.18 -0.07"}, "the highest saddle, in r²SCAN": {"on a hop in which": "an atom of Mo moves 2.66 Å", "that atom's nearest atoms' distances, Å": {"Mo": [2.62, 2.62, 2.68, 2.71, 2.71, 3.19, 3.25, 3.25], "Si": [2.67]}, "guest's nearest atoms' distances, Å": {"Mo": [2.67, 2.71, 2.71, 2.71, 2.72, 2.73, 2.77, 2.77, 3.06, 3.06, 3.08, 3.12, 3.12]}, "guest's Bader charge, e": -0.58, "guest's Bader volume, Å³": 15.9, "guest's moment, μB": 0.0, "relaxation volume, Å³": -9.5, "atoms around the guest (x y z from it, Å)": "Mo 0.61 -2.52 0.61; Mo -1.58 1.54 1.58; Mo 1.58 1.54 -1.58; Mo -1.58 1.54 -1.58; Mo 1.59 1.53 1.59; Mo -1.55 -1.62 -1.55; Mo -1.63 -1.58 1.59; Mo 1.59 -1.58 -1.63; Mo 0.04 -0.09 3.05; Mo 3.06 -0.09 0.04; Mo 0.00 3.08 0.00; Mo -3.12 -0.03 -0.01; Mo -0.01 -0.03 -3.12"}, "path": {"about": "Energies here are r²SCAN's with the quicker settings, over form A, which is the lowest with the final ones. These hops can be repeated without end, and each round advances the guest by 1.58 Å along [0 1 0] on average.", "forms": {"A": {"energy, eV": 0.0, "form": "The guest is on a site of Mo, 0.11 Å from its centre. Empty site: Mo (2.6 Å from the guest)."}, "B": {"energy, eV": 0.15, "form": "The guest is on a site of Mo, 0.01 Å from its centre. Empty site: Mo (3.1 Å from the guest)."}}, "hops": [{"from": "A", "to": "B", "in which": "an atom of Mo moves 2.66 Å", "top, eV": 1.37}, {"from": "B", "to": "A", "in which": "an atom of Mo moves 2.66 Å", "top, eV": 1.37}, {"from": "A", "to": "A", "in which": "the guest moves 2.51 Å", "top, eV": 0.59}]}, "run_times": ["r²SCAN relaxation of the perfect supercell, in our DFT code (108 atoms): 127 s on 16 vCPUs (AMD EPYC).", "r²SCAN single points at the full cutoff, on the fine mesh with a search for lower electronic states, and on the coarse mesh, in our DFT code, 4 runs (107 to 108 atoms): 882 to 1,363 s each on 16 vCPUs (AMD EPYC).", "single points in PBEsol, RPBE, optB86b-vdW, in our DFT code, 4 runs (107 to 108 atoms): 163 to 873 s each on 8 vCPUs (AMD EPYC).", "relaxations of a reference crystal or molecule in each functional, in our DFT code, 4 runs (1 to 8 atoms): 5 to 13 s each on 8 vCPUs (AMD EPYC).", "a search for forms and paths with the learned potential PET-OMat-S 1.0, which only proposes structures (107 atoms): 107 s on 8 vCPUs (Intel Xeon).", "a stretch of the search for the lowest path, which is many r²SCAN relaxations and elastic bands, in our DFT code (107 atoms): 1,770 s on 16 vCPUs (AMD EPYC).", "r²SCAN single points at the full cutoff, on the fine mesh with a search for lower electronic states, and on the coarse mesh, in our DFT code, 2 runs (107 to 108 atoms): 772 to 846 s each on 32 vCPUs (AMD EPYC).", "a search for single sites' forms with the learned potential PET-OMat-S 1.0, which only proposes structures, 2 runs (107 to 108 atoms): 35 to 127 s each on 4 vCPUs (AMD EPYC, Intel Xeon).", "r²SCAN relaxations of one site, in our DFT code, 2 runs (107 to 108 atoms): 141 to 197 s each on 8 vCPUs (AMD EPYC, Intel Xeon)."]}